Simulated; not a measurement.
{"formula": "Ba2Zn4Ga3Al", "space_group": "P-4m2", "property": "relaxed structure and formation energy", "method": {"name": "r²SCAN", "program": "dft", "known_error": "On alloys and other crystals with few anions or none in our tests, it missed measured formation enthalpies by 0.05 eV per atom and volumes by 1.5% on average. Its competing phases and elements may have used any of our builds. Put on one zero, their energies agreed within 0.13 meV per atom in nine of ten, but about one magnetic run in fifty ended in another state."}, "notes": ["A learned potential took the relaxation's first steps, and DFT finished it. No distortion of lower symmetry was looked for, except any that an order of spins or orbitals brings, so the crystal may be unstable against one.", "The hull is built from a list of measured and predicted phases of these elements, in the same method. Most of those were relaxed by a learned potential and then loosely by DFT, which in a few left the potential's cell as it was.", "The states at the Fermi level are averaged over about 0.1 eV.", "A label such as Zn1 counts that element's sites, in the structure's order.", "The formation energy is relative to bcc Ba, hcp Zn, α-Ga and fcc Al.", "Our list of phases has no other structure of this formula, so none was compared."], "structure": {"cell": {"a": 4.46, "c": 11.062}, "sites": [["Ba", "2g", 0, 0.5, 0.246], ["Zn", "1a", 0, 0, 0], ["Zn", "1b", 0.5, 0.5, 0], ["Zn", "2g", 0, 0.5, 0.6305], ["Ga", "1c", 0.5, 0.5, 0.5], ["Ga", "2g", 0, 0.5, 0.8755], ["Al", "1d", 0, 0, 0.5]], "relaxed_in": "r²SCAN", "before_relaxation": {"source": "a calculated one from the Alexandria database", "space_group": "P-4m2", "cell": {"a": 4.524, "c": 11.105}, "sites": [["Ba", "2g", 0, 0.5, 0.2467], ["Zn", "1a", 0, 0, 0], ["Zn", "1b", 0.5, 0.5, 0], ["Zn", "2g", 0, 0.5, 0.6302], ["Ga", "1c", 0.5, 0.5, 0.5], ["Ga", "2g", 0, 0.5, 0.8745], ["Al", "1d", 0, 0, 0.5]]}}, "values": {"formation_energy_eV_per_atom": -0.352, "energy_above_hull_meV_per_atom": 39, "cohesive_energy_eV_per_atom": 2.56, "band_gap_eV": 0.0, "states_at_fermi_level_per_eV_per_atom": 0.42, "unenhanced_sommerfeld_coefficient_mJ_per_K2_per_mol_of_atoms": 0.99, "density_g_per_cm3": 5.83, "volume_Å3_per_atom": 22.0, "magnetic_order": "none", "dimensions_of_bonding": 3, "is_polar": false, "nearest_neighbours_Å": {"Zn–Ga": 2.62, "Zn–Al": 2.66, "Ba–Ga": 3.43}, "neighbours": {"Ba": "6 Ga (4 at 3.43 and 2 at 3.59 Å), 8 Zn (4 at 3.44 and 4 at 3.52 Å) and 2 Al at 3.59 Å", "Zn1 and Zn2": "4 Ga at 2.62 Å, 4 Zn at 3.15 Å and 4 Ba at 3.52 Å [distorted cuboctahedron]", "Zn3": "3 Ga (2 at 2.66 and 1 at 2.71 Å), 2 Al at 2.66 Å and 4 Ba at 3.44 Å", "Ga1": "4 Zn at 2.66 Å, 4 Al at 3.15 Å and 4 Ba at 3.59 Å [distorted cuboctahedron]", "Ga2": "5 Zn (4 at 2.62 and 1 at 2.71 Å) and 4 Ba at 3.43 Å", "Al": "4 Zn at 2.66 Å, 4 Ga at 3.15 Å and 4 Ba at 3.59 Å [distorted cuboctahedron]"}, "lowest_mixture_of_other_formulas": [{"formula": "BaZn13", "space_group": "Fm-3c", "share_of_atoms": 0.382, "formation_energy_eV_per_atom": -0.216, "structure_is_from": "the Materials Project"}, {"formula": "BaGa2", "space_group": "P6/mmm", "share_of_atoms": 0.368, "formation_energy_eV_per_atom": -0.577, "structure_is_from": "the Materials Project"}, {"formula": "BaZnGaAl2", "space_group": "I4mm", "share_of_atoms": 0.227, "formation_energy_eV_per_atom": -0.378, "structure_is_from": "OQMD"}, {"formula": "BaGa2Al2", "space_group": "I4/mmm", "share_of_atoms": 0.023, "formation_energy_eV_per_atom": -0.438, "structure_is_from": "the Materials Project"}], "energy_above_that_mixture_meV_per_atom": 39}, "notes_on_the_results": {"notes": ["No lower state came from starting with parallel spins."]}, "run_times": {"relaxation_and_ground_state": ["The learned potential PET-MAD, first guess at the structure, which DFT may not use (10 atoms): 12 s on 4 vCPUs (AMD EPYC).", "r²SCAN single point, 5 runs (10 atoms): from 13 s (144 k-points, light settings) to 23 s (144 k-points, spin-polarised, light settings) on 4 vCPUs (AMD EPYC), summing to 93 s.", "r²SCAN relaxation, 2 runs (10 atoms): 10 s (196 k-points, 5 steps) and 13 s (384 k-points, 4 steps) on 16 vCPUs (AMD EPYC).", "r²SCAN single point with band energies (10 atoms, 196 k-points, bands at 121 k-points): 14 s on 16 vCPUs (AMD EPYC).", "Together these used 17 vCPU-minutes."]}}